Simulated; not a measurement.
{"formula": "BaSbO(BO3)", "space_group": "Pnma", "property": "point defect", "of": {"defect": "Be on B's site"}, "method": {"name": "r²SCAN supercell at one k-point, searched from several starting structures in PBEsol, relaxed in VASP, given its energies by single points in our DFT code, corrected for its size, and set against HSE06's band edges", "program": "VASP 6.6.1 for the supercells' structures, with our DFT code for their energies, our DFT code for the band edges and the permittivity, and pydefect 0.10.1 for the correction", "known_error": "Twenty-four acceptors' levels were 0.26 eV from measured ones on average, and mostly too deep, and localised holes were up to 0.8 eV too deep; formation energies were 0.5 eV off for Schottky and Frenkel pairs, nearly all in halides, and a like calculation of neutral oxygen vacancies was 0.8 eV off. All those tests but the oxygen vacancies' had VASP's energies for the supercells, and not our DFT code's. The cells weren't relaxed again in our DFT code, which would usually change the energies only slightly."}, "notes": ["The remaining notes are on the crystal's structure and ground state.", "The gap in r²SCAN is typically 20 to 30% too narrow, by our tests."], "caution": "Some of these results are doubtful; see the notes after them.", "values": {"host_band_gap_eV": 4.83, "stable_charges": [1, 0, -1], "transition_levels": [{"charges": "+1/0", "above_valence_band_eV": null, "below_conduction_band_eV": null}, {"charges": "0/-1", "above_valence_band_eV": 1.56, "below_conduction_band_eV": 3.27, "kind": "hole localised at the defect"}], "formation_energy_with_fermi_level_at_valence_band_top_eV": {"+1": null, "0": 1.74, "-1": 3.3}, "formation_energy_with_fermi_level_in_mid_gap_eV": 0.89, "growth_for_these_energies": {"favours_the_defect": "most", "chemical_potentials_from_elements_at_0_K_eV": {"Be": -3.6, "B": -3.36}, "in_equilibrium_with": ["solid BaSb₂O₄ (structure by analogy)", "solid Ba₂Sb₂O₅ from the Materials Project", "solid BaSb₂O₆ from the Materials Project", "solid BaBe₂(BO₃)₂ from the Materials Project"]}, "unpaired_electrons": {"+1": null, "0": 1, "-1": 0}}, "structure": {"cell": {"a": 8.662, "b": 5.076, "c": 9.824}, "sites": [["Ba", "4c", 0.0063, 0.25, 0.1883], ["Sb", "4c", 0.1964, 0.25, 0.5523], ["B", "4c", 0.298, 0.25, 0.9511], ["O", "4c", 0.3036, 0.25, 0.0908], ["O", "4c", 0.4132, 0.25, 0.5802], ["O", "8d", 0.2061, 0.5101, 0.3856]], "relaxed_in": "r²SCAN", "starting_structure": "a guess, made by putting other elements into another crystal's structure, and relaxing or resizing it with learned potentials"}, "ground_state": {"method": "r²SCAN", "program": "our DFT code", "energy_above_hull_meV_per_atom": 0, "magnetic_order": "none"}, "notes_on_the_results": {"notes": ["Charges from +1 to −1 were calculated, in a supercell of 56 atoms whose images lie 10.0 Å apart. There, at one mean-value k-point, away from Γ, VASP relaxed nine defect structures with PBEsol, and then, with r²SCAN, the best at each charge that the defect held. A relaxation stops, often at its first step in the second functional, once it is predicted to gain under 4 meV more in the first or 8 meV in the second, and that gain is counted. One that runs out of steps may have up to 50 meV left. The size correction (after Kumagai and Oba) uses a static permittivity of 7 to over 200 by axis.", "Aligned by the mean electrostatic potential, HSE06's valence-band top lies 0.50 eV below r²SCAN's, and its conduction-band bottom 0.27 eV above r²SCAN's, whose gap is 4.06 eV with the supercell's settings. These values leave out spin–orbit coupling, which narrows the ground state's gap by 0.02 eV. Unless it is said below, a deep level stays put while those edges move, so its depth changes by that edge's shift.", "The formation energies and levels are from single points in our DFT code with r²SCAN, at the same k-point, on the structures that VASP relaxed: the perfect cell's and the defect's at charges of +1, 0 and −1, and also as the trapped hole distorts it. The elements' energies are our DFT code's too, as the chemical potentials are. The structures, the spins, the orbitals that decide which states count and the relaxation that follows a capture are VASP's. So are r²SCAN's own gap and band edges above, and the energy by which the perfect crystal traps a carrier, which therefore compares only roughly with the energies here.", "The level (+1/0) isn't settled, since if the localised hole comes out too deep, it comes out too near the valence band. At the level (0/−1) the hole is localised on and around one Sb (one with 4 O neighbours). Its energy is taken from the orbital that it empties, in the distorted cell with that orbital filled, since r²SCAN would spread it out, and moves with the valence-band top from r²SCAN to HSE06. In our tests holes that spread this far over their neighbours came out 0.2 to 0.3 eV too deep in a cell of the usual size.", "At a charge of −1, it has 3 O at 1.51 to 1.54 Å, where B had 3 O at 1.38 Å. At a charge of +1, it has 3 O at 1.49 to 1.64 Å, where B had 3 O at 1.38 Å, and lies 0.3 Å off the site, and 2 O atoms have moved 0.9 to 1.0 Å off their sites. At a charge of 0 the defect has the localised hole. 33% of its orbital is on one Sb, with 54% in all on four O nearby. The Sb's 4 bonds to O, of 1.92 to 2.40 Å, shorten by between 0.03 and 0.30 Å. The Sb moves 0.19 Å relative to those neighbours.", "The following capture's numbers are only for information, and aren't settled, since the carrier is loosely trapped, and in GaN such a one's emission came out 0.8 eV too low. At a charge of 0 the defect can capture an electron from the conduction-band bottom, which frees 3.27 eV. The atoms then move, by 3.8 amu^½ Å in mass-weighted distance, and give 1.36 eV to phonons, so the emission peaks at 1.91 eV. Of that relaxation, 0.62 eV is the correction for the cell's size, mostly for the ions' polarisation beyond it. The motion and its forces are only those within the cell. By the forces that set off that motion, the phonons' mean energy is 55 meV, and so the Huang–Rhys factor is 25. That makes the band 0.64 eV wide at half its height in the cold, and 0.73 eV at 300 K. The two states' parabolas cross 0.67 eV up, which is the classical barrier to capture without light. Any error in HSE06's gap passes into these energies.", "By this method a hole also traps itself in the perfect crystal, by 1.02 eV, so no more than the rest of its depth binds it to the defect.", "O₂ is taken as no richer than at 1000 K and 1 bar, and all else is at 0 K. With the Fermi level less than 1.53 eV below the conduction-band bottom its energy is below zero, so it would form until it had pushed the Fermi level back.", "The charge 0 is stable by only 0.22 eV, which is within this method's error, so it may not be stable at all. This Be has no valence electron left to give once the defect's charge is −1, so at +1 the further holes are on the host's atoms. Only the nearest neighbours are listed, so longer bonds may be left out. HSE06 often makes so wide a gap too narrow, by a few tenths of an eV or, in the widest, by over 2 eV, so levels may lie further from one edge or both than is given, and one just inside the true gap may be missed. The edges' error also passes into the formation energies of charged states, and of those with a shallow or localised carrier.", "With two or more holes, this defect may have a lower structure than the search found, since two O atoms can then bond, and not every pair was tried. So the values that this is likeliest to change aren't given, and the others are for the structures that were found."]}, "run_times": {"this_property": ["Our DFT code, r²SCAN single point (28 atoms, 24 k-points): 21 s on 4 vCPUs (Intel Xeon).", "Our DFT code, HSE06 single point with band energies (28 atoms, 18 k-points, bands at 3 k-points): 99 s on 16 vCPUs (Intel Xeon).", "Our DFT code, r²SCAN single point with band energies (28 atoms, 54 k-points, bands at 4 k-points): 33 s on 4 vCPUs (Intel Xeon).", "Our DFT code, r²SCAN DFPT Γ-point phonons, permittivity and Born charges with their ground state (28 atoms, 24 k-points, further k-points of its own for the field's response): 96 s on 16 vCPUs (Intel Xeon).", "pydefect, finite-size charge corrections, 15 runs: 2 to 5 s each on 4 vCPUs, summing to 51 s.", "Our DFT code, r²SCAN single point, 5 runs (56 atoms, 1 k-point): from 16 s (charged cell) to 30 s on 4 vCPUs (Intel Xeon), summing to 1.8 min.", "Our DFT code, r²SCAN single point with band energies (28 atoms, 54 k-points, bands at 12 k-points): 29 s on 4 vCPUs (Intel Xeon).", "Its runs, timed or not, include those on the perfect crystal, and any on an element, but not those behind its hull of competing phases."]}}